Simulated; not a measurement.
{"formula": "NaLiZnF4", "space_group": "Cmcm", "property": "orbital make-up of the electronic states", "method": {"name": "r²SCAN, with Löwdin's projections of the states", "program": "our DFT code", "known_error": "In our tests on 61 crystals, our DFT code and VASP agreed within 0.05 eV on a centre and 1 point on a share nine times in ten, but another choice of orbitals often changes a share by 10 to 60% of itself, and typically moves a centre by 0.1 eV, or by 0.3 for an early metal's d and 0.7 for a metal's p."}, "notes": ["Our DFT code projects the states on free atoms' orbitals, made orthogonal by Löwdin's method, and our own script averages over energy, so counts and shares are approximate.", "A shell's centre is the mean energy of the middle 80% of its filled states, over all its element's atoms, and its marks are the means around their 10% and 90% points. Its count includes its share of the bonds, so a formally empty shell has one too.", "What a shell has below the lowest energy that is counted, as in the 2s bands of N, O and F, is left out, so its count can be short.", "In our tests against measurement (in arXiv:1505.05245 and arXiv:2007.11150), r²SCAN put the d states of Zn and Cd 1.6 to 3.2 eV too high.", "Energies are from the valence-band top, and states are counted down to −12 eV, or −17 for Zn 3d. A shell may have gaps between its marks, so its centre is a mean and needn't be a level. Weight in a distant band can pull a mark far out, and the centre too.", "The shares of the highest filled and the lowest empty state are means over any states that are degenerate with them. Those within 0.3 eV can differ, since a flatter band nearby can outweigh that state.", "The remaining notes are on the crystal's structure and ground state.", "The gap of a halide in r²SCAN is typically 25 to 35% too narrow, by our tests."], "caution": "Some of these results are doubtful; see the notes after them.", "values": {"filled_shells": {"Zn 3d": {"electrons_per_atom": 9.9, "centre_eV": -2.52, "lower_mark_eV": -3.6, "upper_mark_eV": -0.2}, "F 2p": {"electrons_per_atom": 5.8, "centre_eV": -1.51, "lower_mark_eV": -3.4, "upper_mark_eV": -0.2}}, "shares_within_0.3_eV_of_the_valence_band_top_percent": {"F 2p": 70, "Zn 3d": 29, "the rest": 1}, "shares_within_0.3_eV_of_the_conduction_band_bottom_percent": {"F 2p": 7, "the rest": 93}, "shares_of_the_highest_filled_state_percent": {"F 2p": 79, "Zn 3d": 20, "the rest": 1}, "shares_of_the_lowest_empty_state_percent": {"F 2p": 5, "the rest": 95}}, "structure": {"cell": {"a": 5.956, "b": 9.181, "c": 6.37}, "sites": [["Na", "4a", 0, 0, 0], ["Li", "4c", 0, 0.3503, 0.25], ["Zn", "4c", 0, 0.6499, 0.25], ["F", "8f", 0, 0.2466, 0.0046], ["F", "8g", 0.2265, 0.4974, 0.25]], "relaxed_in": "r²SCAN", "starting_structure": "a calculated one from the Alexandria database"}, "ground_state": {"method": "r²SCAN", "program": "our DFT code", "energy_above_hull_meV_per_atom": 80, "magnetic_order": "none"}, "notes_on_the_results": {"notes": ["The rest of the states lies in shells that aren't named, such as most elements' outer s, or in no orbital, as between the atoms. At the conduction-band bottom it is so large that the named shells are a poor description. Most metals' empty p shells aren't projected on, so their neighbours' counts and shares take in part of that weight."]}, "run_times": {"this_property": ["Our DFT code, r²SCAN single point with density of states (14 atoms, 100 k-points, 1,089-point k-mesh for the density of states): 11 s on 16 vCPUs (Intel Xeon)."]}}